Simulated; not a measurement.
{"series": "AlN with n Mg on cation sites and n Zr on cation sites, in a cell of 48 formula units, with the dopants filling adjacent basal planes in turn, stress-free", "what_changes": "the number n", "about": "These values are gathered from the members' own records, and the series may have further members that aren't given here. A pair of members is compared in the methods that have both. The methods disagree on it if two put it in opposite orders, each by more than any stated margin, and it's otherwise too close to tell if one is within that margin. Signs are counted likewise. A percentage is null where the mean size is within the margin. Agreement between methods doesn't show that they're right.", "quantities": [{"quantity": "the rock salt phase's energy over the wurtzite phase's, in meV per formula unit", "methods_and_checks": ["DFT, from structures that the learned potential PET-MAD proposed. Each semilocal functional has its own relaxations, and any other method is a single point on those of r²SCAN+rVV10. Rock salt's cations are always quasi-random. The nearest checks against measurements follow, for r²SCAN+rVV10. The dopant's share past which rock salt is lower than wurtzite, against where it first appears in films: 33% off on 4 values (mark 25%). This missed our marks. It's 49% against 35 to 40% in AlScN, 37% against 58% in ZnMgO, and 19% against 30% in AlCrN."], "members": [{"member": "n = 0 (Al48N48)", "r²SCAN+rVV10": 300.9, "r²SCAN": 342.2, "PBEsol": 208.7, "LDA": 194.0, "HSE06": 290.4, "RPA@r²SCAN": 313.4}, {"member": "n = 6 (Al36Mg6Zr6N48)", "r²SCAN+rVV10": 153.9, "r²SCAN": 197.3, "PBEsol": 76.4, "LDA": 59.1, "HSE06": 149.4}, {"member": "n = 12 (Al24Mg12Zr12N48)", "r²SCAN+rVV10": -19.7, "r²SCAN": 25.7, "PBEsol": -75.2, "LDA": -98.7, "HSE06": -13.2}], "agreement": {"margin": 2.0, "all methods": {"on_each_member's_sign": {"agree": 2, "disagree": 1}, "on_each_pair's_order": {"agree": 3, "disagree": 0}}, "r²SCAN against r²SCAN+rVV10": {"on_each_member's_sign": {"agree": 2, "disagree": 1}, "on_each_pair's_order": {"agree": 3, "disagree": 0}, "mean_difference": 43.4, "mean_absolute_difference_as_percent_of_the_mean_size": 27.4, "mean_absolute_difference_in_changes_between_members_as_percent_of_their_mean_size": 1.3}, "PBEsol against r²SCAN+rVV10": {"on_each_member's_sign": {"agree": 3, "disagree": 0}, "on_each_pair's_order": {"agree": 3, "disagree": 0}, "mean_difference": -75.1, "mean_absolute_difference_as_percent_of_the_mean_size": 47.5, "mean_absolute_difference_in_changes_between_members_as_percent_of_their_mean_size": 11.4}, "LDA against r²SCAN+rVV10": {"on_each_member's_sign": {"agree": 3, "disagree": 0}, "on_each_pair's_order": {"agree": 3, "disagree": 0}, "mean_difference": -93.6, "mean_absolute_difference_as_percent_of_the_mean_size": 59.2, "mean_absolute_difference_in_changes_between_members_as_percent_of_their_mean_size": 8.7}, "HSE06 against r²SCAN+rVV10": {"on_each_member's_sign": {"agree": 3, "disagree": 0}, "on_each_pair's_order": {"agree": 3, "disagree": 0}, "mean_difference": -2.83, "mean_absolute_difference_as_percent_of_the_mean_size": 4.5, "mean_absolute_difference_in_changes_between_members_as_percent_of_their_mean_size": 5.3}}}, {"quantity": "the wurtzite phase's gap, in eV", "methods_and_checks": ["DFT, from structures that the learned potential PET-MAD proposed. Each semilocal functional has its own relaxations, and any other method is a single point on those of r²SCAN+rVV10. The gap counts a defect's level. The nearest checks against measurements follow. The HSE06 gap, against AlScN, AlBN, AlYN and ZnMgO films: 12% off on 13 values (mark 10%); the changes are 39% off; 7 of 8 go the right way. This missed our marks."], "members": [{"member": "n = 0 (Al48N48)", "r²SCAN+rVV10": 4.89, "r²SCAN": 4.9, "PBEsol": 4.11, "LDA": 4.42, "HSE06": 5.63, "G₀W₀@r²SCAN": 6.42}, {"member": "n = 6 (Al36Mg6Zr6N48)", "r²SCAN+rVV10": 2.46, "r²SCAN": 2.48, "PBEsol": 2.1, "LDA": 2.09, "HSE06": 3.19}, {"member": "n = 12 (Al24Mg12Zr12N48)", "r²SCAN+rVV10": 2.13, "r²SCAN": 2.16, "PBEsol": 1.82, "LDA": 1.78, "HSE06": 2.86}], "agreement": {"margin": 0.03, "all methods": {"on_each_member's_sign": {"agree": 3, "disagree": 0}, "on_each_pair's_order": {"agree": 3, "disagree": 0}}, "r²SCAN against r²SCAN+rVV10": {"on_each_member's_sign": {"agree": 3, "disagree": 0}, "on_each_pair's_order": {"agree": 3, "disagree": 0}, "mean_difference": 0.02, "mean_absolute_difference_as_percent_of_the_mean_size": 0.6, "mean_absolute_difference_in_changes_between_members_as_percent_of_their_mean_size": 0.7}, "PBEsol against r²SCAN+rVV10": {"on_each_member's_sign": {"agree": 3, "disagree": 0}, "on_each_pair's_order": {"agree": 3, "disagree": 0}, "mean_difference": -0.483, "mean_absolute_difference_as_percent_of_the_mean_size": 15.3, "mean_absolute_difference_in_changes_between_members_as_percent_of_their_mean_size": 17.0}, "LDA against r²SCAN+rVV10": {"on_each_member's_sign": {"agree": 3, "disagree": 0}, "on_each_pair's_order": {"agree": 3, "disagree": 0}, "mean_difference": -0.397, "mean_absolute_difference_as_percent_of_the_mean_size": 12.6, "mean_absolute_difference_in_changes_between_members_as_percent_of_their_mean_size": 4.3}, "HSE06 against r²SCAN+rVV10": {"on_each_member's_sign": {"agree": 3, "disagree": 0}, "on_each_pair's_order": {"agree": 3, "disagree": 0}, "mean_difference": 0.733, "mean_absolute_difference_as_percent_of_the_mean_size": 23.2, "mean_absolute_difference_in_changes_between_members_as_percent_of_their_mean_size": 0.4}}}, {"quantity": "the barrier to uniform reversal by the layered hexagonal structure, in meV per formula unit", "methods_and_checks": ["DFT, from structures that the learned potential PET-MAD proposed. Each semilocal functional has its own relaxations, and any other method is a single point on those of r²SCAN+rVV10. A barrier is its top over the starting state, so it leaves out the larger climb from any lower structure on the way. Barriers have no measured values. The nearest checks against measurements follow, for r²SCAN+rVV10. The steepest slope of a uniform reversal's energy against its polarisation, in stress-free cells, against alloy films' coercive fields: 4.0 times as large on 9 values (mark 50%). This missed our marks. In clamped AlScN it's 6 times. Films switch by nuclei and moving walls. That slope's relative changes, against those of coercive fields: the changes are 39% off; 12 of 14 go the right way. This met our marks."], "members": [{"member": "n = 0 (Al48N48)", "r²SCAN+rVV10": 226.2, "r²SCAN": 234.8, "PBEsol": 194.5, "LDA": 194.1, "HSE06": 223.6, "RPA@r²SCAN": 243.0}, {"member": "n = 6 (Al36Mg6Zr6N48)", "r²SCAN+rVV10": 176.2, "r²SCAN": 184.8, "PBEsol": 145.0, "LDA": 143.4, "HSE06": 168.7}, {"member": "n = 12 (Al24Mg12Zr12N48)", "r²SCAN+rVV10": 54.8, "r²SCAN": 60.9, "PBEsol": 38.7, "LDA": 35.3, "HSE06": 49.5}], "agreement": {"margin": 2.0, "all methods": {"on_each_member's_sign": {"agree": 3, "disagree": 0}, "on_each_pair's_order": {"agree": 3, "disagree": 0}}, "r²SCAN against r²SCAN+rVV10": {"on_each_member's_sign": {"agree": 3, "disagree": 0}, "on_each_pair's_order": {"agree": 3, "disagree": 0}, "mean_difference": 7.77, "mean_absolute_difference_as_percent_of_the_mean_size": 5.1, "mean_absolute_difference_in_changes_between_members_as_percent_of_their_mean_size": 1.5}, "PBEsol against r²SCAN+rVV10": {"on_each_member's_sign": {"agree": 3, "disagree": 0}, "on_each_pair's_order": {"agree": 3, "disagree": 0}, "mean_difference": -26.3, "mean_absolute_difference_as_percent_of_the_mean_size": 17.3, "mean_absolute_difference_in_changes_between_members_as_percent_of_their_mean_size": 9.1}, "LDA against r²SCAN+rVV10": {"on_each_member's_sign": {"agree": 3, "disagree": 0}, "on_each_pair's_order": {"agree": 3, "disagree": 0}, "mean_difference": -28.1, "mean_absolute_difference_as_percent_of_the_mean_size": 18.5, "mean_absolute_difference_in_changes_between_members_as_percent_of_their_mean_size": 7.8}, "HSE06 against r²SCAN+rVV10": {"on_each_member's_sign": {"agree": 3, "disagree": 0}, "on_each_pair's_order": {"agree": 3, "disagree": 0}, "mean_difference": -5.13, "mean_absolute_difference_as_percent_of_the_mean_size": 3.4, "mean_absolute_difference_in_changes_between_members_as_percent_of_their_mean_size": 2.9}}}, {"quantity": "the barrier on the lowest free path found, in meV per formula unit", "methods_and_checks": ["DFT, from structures that the learned potential PET-MAD proposed. Each semilocal functional has its own relaxations, and any other method is a single point on those of r²SCAN+rVV10. A barrier is its top over the starting state, so it leaves out the larger climb from any lower structure on the way. On a free path the rows of atoms needn't reverse in step, so its barrier depends on the cell's size. The main method is r²SCAN+rVV10. The other methods have only the saddle that is highest in the main one. Barriers have no measured values. The nearest checks against measurements follow, for r²SCAN+rVV10. The steepest slope of a uniform reversal's energy against its polarisation, in stress-free cells, against alloy films' coercive fields: 4.0 times as large on 9 values (mark 50%). This missed our marks. In clamped AlScN it's 6 times. Films switch by nuclei and moving walls. That slope's relative changes, against those of coercive fields: the changes are 39% off; 12 of 14 go the right way. This met our marks."], "members": [{"member": "n = 0 (Al48N48)", "r²SCAN+rVV10": 95.0, "r²SCAN": 91.4, "PBEsol": 92.5, "LDA": 96.0, "HSE06": 92.0}, {"member": "n = 6 (Al36Mg6Zr6N48)", "r²SCAN+rVV10": 70.9, "r²SCAN": 68.3, "PBEsol": 68.7, "LDA": 70.9, "HSE06": 67.2}, {"member": "n = 12 (Al24Mg12Zr12N48)", "note": "Its rows are in step at its top.", "r²SCAN+rVV10": 51.1, "r²SCAN": 55.0, "PBEsol": 35.9, "LDA": 32.6, "HSE06": 45.8}], "agreement": {"margin": 2.0, "all methods": {"on_each_member's_sign": {"agree": 3, "disagree": 0}, "on_each_pair's_order": {"agree": 3, "disagree": 0}}, "r²SCAN against r²SCAN+rVV10": {"on_each_member's_sign": {"agree": 3, "disagree": 0}, "on_each_pair's_order": {"agree": 3, "disagree": 0}, "mean_difference": -0.767, "mean_absolute_difference_as_percent_of_the_mean_size": 4.7, "mean_absolute_difference_in_changes_between_members_as_percent_of_their_mean_size": 17.1}, "PBEsol against r²SCAN+rVV10": {"on_each_member's_sign": {"agree": 3, "disagree": 0}, "on_each_pair's_order": {"agree": 3, "disagree": 0}, "mean_difference": -6.63, "mean_absolute_difference_as_percent_of_the_mean_size": 9.2, "mean_absolute_difference_in_changes_between_members_as_percent_of_their_mean_size": 29.6}, "LDA against r²SCAN+rVV10": {"on_each_member's_sign": {"agree": 3, "disagree": 0}, "on_each_pair's_order": {"agree": 3, "disagree": 0}, "mean_difference": -5.83, "mean_absolute_difference_as_percent_of_the_mean_size": 9.0, "mean_absolute_difference_in_changes_between_members_as_percent_of_their_mean_size": 44.4}, "HSE06 against r²SCAN+rVV10": {"on_each_member's_sign": {"agree": 3, "disagree": 0}, "on_each_pair's_order": {"agree": 3, "disagree": 0}, "mean_difference": -4.0, "mean_absolute_difference_as_percent_of_the_mean_size": 5.5, "mean_absolute_difference_in_changes_between_members_as_percent_of_their_mean_size": 5.2}}}, {"quantity": "the polarisation that reverses by the layered hexagonal structure, in μC/cm²", "methods_and_checks": ["DFT, from structures that the learned potential PET-MAD proposed. Each semilocal functional has its own relaxations, and any other method is a single point on those of r²SCAN+rVV10. The nearest checks against measurements follow, for r²SCAN+rVV10. The polarisation, against the remanent one of AlScN, AlBN, AlYN, AlGdN, GaScN and ZnMgO films: 7% off on 15 values (mark 10%); the changes are 37% off; 6 of 6 go the right way. This met our marks."], "members": [{"member": "n = 0 (Al48N48)", "r²SCAN+rVV10": 135.0, "r²SCAN": 134.7, "PBEsol": 133.8, "LDA": 136.0}, {"member": "n = 6 (Al36Mg6Zr6N48)", "r²SCAN+rVV10": 126.7, "r²SCAN": 126.4, "PBEsol": 125.6, "LDA": 127.6}, {"member": "n = 12 (Al24Mg12Zr12N48)", "r²SCAN+rVV10": 117.1, "r²SCAN": 116.9, "PBEsol": 116.1, "LDA": 117.9}], "agreement": {"margin": 0.3, "all methods": {"on_each_member's_sign": {"agree": 3, "disagree": 0}, "on_each_pair's_order": {"agree": 3, "disagree": 0}}, "r²SCAN against r²SCAN+rVV10": {"on_each_member's_sign": {"agree": 3, "disagree": 0}, "on_each_pair's_order": {"agree": 3, "disagree": 0}, "mean_difference": -0.267, "mean_absolute_difference_as_percent_of_the_mean_size": 0.2, "mean_absolute_difference_in_changes_between_members_as_percent_of_their_mean_size": 0.6}, "PBEsol against r²SCAN+rVV10": {"on_each_member's_sign": {"agree": 3, "disagree": 0}, "on_each_pair's_order": {"agree": 3, "disagree": 0}, "mean_difference": -1.1, "mean_absolute_difference_as_percent_of_the_mean_size": 0.9, "mean_absolute_difference_in_changes_between_members_as_percent_of_their_mean_size": 1.1}, "LDA against r²SCAN+rVV10": {"on_each_member's_sign": {"agree": 3, "disagree": 0}, "on_each_pair's_order": {"agree": 3, "disagree": 0}, "mean_difference": 0.9, "mean_absolute_difference_as_percent_of_the_mean_size": 0.7, "mean_absolute_difference_in_changes_between_members_as_percent_of_their_mean_size": 1.1}}}]}